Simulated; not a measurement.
{"formula": "AgAsSe3F6", "space_group": "C2/m", "property": "effective masses", "method": {"name": "r²SCAN+rVV10 without spin–orbit coupling or phonons, as the bare bands' conductivity masses, averaged over each edge's carriers at 300 K", "program": "The DFT code and BoltzTraP2 26.3.1", "known_error": "We have no test on bands as narrow as its holes', whose masses depend strongly on the functional, and whose real carriers often hop as small polarons, while in our tests the electrons' masses of 12 semiconductors were 8% off HSE06's."}, "notes": ["A carrier's mass is the harmonic mean over directions.", "The distance to the next band is the least at one k-point, among the states within 0.1 eV of the edge.", "Coordinates of k are in the reciprocal axes of the conventional cell.", "The remaining notes are on the crystal's structure and ground state.", "r²SCAN+rVV10 puts Cu's and Ag's filled d levels too high, so such a compound's gap is typically 1 to 2 eV too narrow, and can close."], "values": {"electron_mass_mₑ": 1.6, "electron_masses_by_direction_mₑ": {"at 41° from the normal to the bc plane": 1.3, "along b": 1.3, "at 41° from c": 2.7}, "electron_mass_within_layers_mₑ": 1.7, "electron_density_of_states_mass_mₑ": 2.2, "effective_density_of_conduction_states_at_300_K_per_cm3": 7.9e+19, "conduction_bottom_at": "near k = (0.17, 0.92, −0.12)", "distance_to_the_next_conduction_band_eV": 0.11, "hole_mass_mₑ": 4.0, "hole_masses_by_direction_mₑ": {"normal to the ab plane": 1.7, "along b": 9.5, "along a": 21}, "hole_mass_within_layers_mₑ": 3.1, "hole_density_of_states_mass_mₑ": 4.2, "effective_density_of_valence_states_at_300_K_per_cm3": 2.2e+20, "valence_top_at": "zone-boundary point k = (0, 1, 0)", "distance_to_the_next_valence_band_eV": 0.04}, "structure": {"cell": {"a": 9.196, "b": 15.287, "c": 5.228, "beta": 92.59}, "sites": [["Ag", "2a", 0, 0, 0], ["Ag", "2d", 0, 0.5, 0.5], ["As", "4g", 0, 0.3244, 0], ["Se", "4i", 0.2249, 0, 0.6195], ["Se", "8j", 0.1099, 0.1184, 0.3949], ["F", "8j", 0.099, 0.3278, 0.2906], ["F", "8j", 0.1123, 0.2445, 0.8837], ["F", "8j", 0.1148, 0.4066, 0.887]], "relaxed_in": "r²SCAN+rVV10", "starting_structure": "a measured one from the Crystallography Open Database"}, "ground_state": {"method": "r²SCAN+rVV10", "program": "dft", "energy_above_hull_meV_per_atom": 0, "magnetic_order": "none"}, "run_times": {"this_property": ["r²SCAN+rVV10 single point with band energies, 5 runs (22 atoms, 36 k-points): from 11 s (bands at 48 k-points) to 42 s (bands at 320 k-points) on 16 vCPUs (AMD EPYC), summing to 2.1 min.", "r²SCAN+rVV10 single point with band energies (22 atoms, 36 k-points, bands at 1 k-point): 13 s on 4 vCPUs (AMD EPYC).", "BoltzTraP2, band interpolation and Boltzmann transport (22 atoms, 6 bands, 551 irreducible k-points): 4 s on 4 vCPUs (Intel Xeon).", "Together these used 35 vCPU-minutes."]}}